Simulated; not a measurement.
{"formula": "ZnWO4", "space_group": "P2/c", "property": "an insulator's quasiparticle gap, as photoemission measures it", "method": {"name": "a repeat of G₀W₀, starting from the crystal as relaxed in r²SCAN", "program": "VASP 6.6.1", "settings": {"start": "r²SCAN"}, "as_run": ["G₀W₀ was repeated only on a coarser k-mesh and with the smaller bases, with no estimate of the repeat's own error. The corrections for finer meshes and for the largest basis are our DFT code's in both results, and are unchecked."], "by_quantity": ["band gap, least direct gap: G₀W₀ from r²SCAN"], "the_first_calculation_in_general": "One step of many-body perturbation theory corrects a starting functional's band edges for screened exchange and correlation. Excitons, phonons and spin–orbit coupling, which usually lower absorption edges, are left out. Started from r²SCAN it averaged 0.1 eV above 24 simple solids' measured gaps, and started from HSE06 0.3, scattering by 0.2. From r²SCAN, shallow filled d levels left gaps too narrow, by 1.4 eV in CuCl and 0.5 in ZnO, probably partly because our basis is incomplete. Our DFT code calculates the quasiparticle levels. Our own scripts extrapolate them in plane waves and k-points, interpolate the corrections onto the crystal's denser bands, and for heavy atoms may estimate spin–orbit coupling from its effect in r²SCAN."}, "caution": "Some of these results are doubtful; see the notes after them.", "structure": {"cell": {"a": 4.675, "b": 5.725, "c": 4.912, "beta": 90.57}, "sites": [["Zn", "2e", 0, 0.1797, 0.25], ["W", "2f", 0.5, 0.683, 0.25], ["O", "4g", 0.2438, 0.124, 0.5969], ["O", "4g", 0.2832, 0.394, 0.0635]], "relaxed_in": "r²SCAN", "starting_structure": "a measured one from the Crystallography Open Database"}, "values": {"band_gap_by_G₀W₀_from_r²SCAN_in_eV": 4.67, "least_direct_gap_by_G₀W₀_from_r²SCAN_in_eV": 4.67, "excess_of_the_least_direct_gap_over_the_band_gap_by_G₀W₀_from_r²SCAN_in_eV": 0}, "notes_on_the_results": {"notes": ["VASP repeated G₀W₀ from r²SCAN on the ground state's structure, with its own PAW files, on 4 k-points. A band edge lies off that mesh, so the two codes are taken to differ there as they do on it. VASP also repeated the runs that extrapolate the basis, up to a cutoff of 165 eV in the screening, on a coarse mesh. The corrections for finer meshes and higher cutoffs are our DFT code's.", "Band gap by G₀W₀: 4.67 eV with VASP's runs in place of those of our DFT code, against 4.58 from our DFT code alone.", "G₀W₀ was repeated only on a coarser k-mesh and with the smaller bases, with no estimate of the repeat's own error. The corrections for finer meshes and for the largest basis are our DFT code's in both results, and are unchecked."]}, "run_times": {"this_calculation": ["VASP, G₀W₀@r²SCAN quasiparticle energies with their ground state, 3 runs (12 atoms, 4 k-points): from 2.0 min (352 bands, 100 eV screening cutoff) to 3.6 min (688 bands, 165 eV screening cutoff) on 16 vCPUs, summing to 7.9 min."]}}